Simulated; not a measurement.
{"formula": "C11H11CaNO7", "space_group": "P-1", "property": "refractive index and optical absorption", "method": {"name": "r²SCAN+rVV10 by independent particles, moved to HSE06's gap, without excitons, local fields, phonons or spin–orbit coupling", "program": "dft", "known_error": "In our tests on 54 crystals with direct gaps over 1.2 eV, it missed the refractive index measured below the gap by 3% on average, while Abbe numbers were about a quarter too high, and absorption near the edge was often only half the measured."}, "notes": ["Local fields, which are strong in a molecule or a molecular ion, would lower the index most along its bonds, and can halve the birefringence, though they hardly changed a carbonate's.", "The onsets share the error of HSE06's gap. In our tests on 150 semiconductors to which it gave 1 to 4 eV, HSE06 missed the measured gap by 0.3 eV on average, and was up to about 1 eV too narrow in ionic ones.", "The remaining notes are on the crystal's structure and ground state.", "The gap in r²SCAN+rVV10 is typically 20 to 30% too narrow, by our tests."], "caution": "The crystal's structure or ground state is in some doubt; see the notes after the results.", "structure": {"cell": {"a": 8.203, "b": 8.704, "c": 9.657, "alpha": 65.47, "beta": 78.49, "gamma": 74.1}, "sites": [["Ca", "2i", 0.1707, 0.1378, 0.4666], ["C", "2i", 0.0413, 0.7126, 0.8484], ["C", "2i", 0.1754, 0.7391, 0.4435], ["C", "2i", 0.2628, 0.6198, 0.0159], ["C", "2i", 0.2526, 0.4487, 0.8692], ["C", "2i", 0.3316, 0.0206, 0.9735], ["C", "2i", 0.344, 0.618, 0.469], ["C", "2i", 0.366, 0.0299, 0.1045], ["C", "2i", 0.371, 0.4558, 0.4581], ["C", "2i", 0.4394, 0.9629, 0.7322], ["C", "2i", 0.4737, 0.6599, 0.5112], ["C", "2i", 0.4684, 0.9875, 0.8683], ["O", "2i", 0.0388, 0.2984, 0.2427], ["O", "2i", 0.0575, 0.6909, 0.4137], ["O", "2i", 0.1466, 0.8822, 0.4573], ["O", "2i", 0.1676, 0.0463, 0.9507], ["O", "2i", 0.2467, 0.4112, 0.4182], ["O", "2i", 0.2855, 0.0049, 0.6992], ["O", "2i", 0.4366, 0.0994, 0.3411], ["N", "2i", 0.1788, 0.5988, 0.908], ["H", "2i", -0.0004, 0.1812, 0.1106], ["H", "2i", 0.1453, 0.5113, 0.4095], ["H", "2i", 0.172, 0.0432, 0.8484], ["H", "2i", 0.1878, 0.7286, 0.045], ["H", "2i", 0.1686, 0.4372, 0.8016], ["H", "2i", 0.2749, 0.5022, 0.1196], ["H", "2i", 0.2619, 0.0553, 0.1859], ["H", "2i", 0.2696, 0.3342, 0.9745], ["H", "2i", 0.3897, 0.644, -0.0346], ["H", "2i", 0.3772, 0.46, 0.804], ["H", "2i", 0.4527, 0.7821, 0.5238]], "relaxed_in": "r²SCAN+rVV10", "starting_structure": "a measured one from the Crystallography Open Database"}, "values": {"refractive_index_at_long_wavelengths": 1.73, "electronic_permittivity": 2.99, "refractive_index_at_589_nm": 1.79, "refractive_index_at_589_nm_by_polarisation": {"at 56° from b": 1.59, "at 34° from b": 1.85, "at 22° from a": 1.92}, "birefringence_at_long_wavelengths": 0.3, "birefringence_at_589_nm": 0.327, "abbe_number": 13, "onset_of_direct_absorption_at_1_per_μm_eV": 3.06, "onset_above_band_gap_eV": 0.02, "onset_of_direct_absorption_at_10_per_μm_eV": 3.43, "direct_absorption_at_589_nm_per_μm": 0, "efficiency_of_an_ideal_solar_cell_0.5_μm_thick_by_direct_absorption_percent": 2.4}, "ground_state": {"method": "r²SCAN+rVV10", "program": "dft", "energy_above_hull_meV_per_atom": 165, "magnetic_order": "none"}, "notes_on_the_results": {"notes": ["Every transition is moved up by 0.79 eV, which makes the least direct gap 3.06 eV, as in HSE06. That is also its band gap, to within 0.02 eV.", "The transition across r²SCAN+rVV10's least direct gap, at Γ, is weak: its Kane energy 2|p|²/m is 0.09 eV, as a mean over polarisations. The first transition at that point whose mean Kane energy is 1 eV or more lies 1.85 eV higher.", "Some polarisation reaches 1 per μm at 3.06 eV, and at 3.47 eV all of them do, a spread of 0.41 eV. The first polarisation lies at 26° from c and the last at 24° from a, 80° apart. In between, the strongest absorption falls back to 0.00 per μm, at 3.32 eV.", "Up to 10 eV, the mean ε₂, smoothed, has 6 peaks, of which the lowest in energy and the most prominent are 3.1 at 3.5 eV, 2.7 at 5.0 eV, 2.7 at 5.4 eV and 1.9 at 6.4 eV.", "Sunlight (AM1.5G) offers 1.6 mA/cm² above the band gap of 3.05 eV, of which a film 500 nm thick on a mirror, with no reflection at its front, absorbs 1.0. With only the radiative loss of a perfect absorber with that gap, a film's efficiency would be 2.4%.", "The remaining notes are on the crystal's structure and ground state.", "Its volume ends 8% smaller than in the measured structure from which it began."]}, "run_times": {"this_property": ["HSE06 single point with band energies (62 atoms, 18 k-points, bands at 7 k-points): 52 s on 32 vCPUs (AMD EPYC).", "r²SCAN+rVV10 single point with independent-particle optics, 2 runs (62 atoms, 36 k-points): 41 s (1 k-point for the optics, 90 empty bands) and 11 min (157 empty bands) on 16 vCPUs (AMD EPYC).", "Together these used 3.5 vCPU-hours."]}}